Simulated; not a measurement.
{"formula": "CoAsTe", "space_group": "P2_13", "property": "effective masses", "method": {"name": "r²SCAN without spin–orbit coupling or phonons, as the bare bands' conductivity masses, averaged over each edge's carriers at 300 K", "program": "The DFT code and BoltzTraP2 26.3.1", "known_error": "We have no test on the edges of a gap that may lie between d levels, whose masses depend strongly on the functional."}, "notes": ["The distance to the next band is the least at one k-point, among the states within 0.1 eV of the edge.", "Spin–orbit coupling on its heavy atoms can change the masses markedly.", "Coordinates of k are in the reciprocal axes of the conventional cell."], "caution": "Some of these results are doubtful; see the notes after them.", "structure": {"cell": {"a": 5.989}, "sites": [["Co", "4a", 0.2605, 0.2605, 0.2605], ["As", "4a", 0.8757, 0.8757, 0.8757], ["Te", "4a", 0.6237, 0.6237, 0.6237]], "relaxed_in": "r²SCAN", "starting_structure": "a calculated one from the Alexandria database"}, "values": {"electron_mass_mₑ": 1.8, "electron_density_of_states_mass_mₑ": 4.8, "effective_density_of_conduction_states_at_300_K_per_cm3": 2.6e+20, "conduction_bottom_at": "near k = (0.04, 0.04, 0.04)", "distance_to_the_next_conduction_band_eV": 0.0, "hole_mass_mₑ": 0.4, "hole_density_of_states_mass_mₑ": 2.2, "effective_density_of_valence_states_at_300_K_per_cm3": 8.2e+19, "valence_top_at": "near k = (0.33, 0.32, 0)", "distance_to_the_next_valence_band_eV": 0.33}, "ground_state": {"method": "r²SCAN", "program": "dft", "energy_above_hull_meV_per_atom": 33, "magnetic_order": "none"}, "notes_on_the_results": {"notes": ["The gap of these bands, 0.58 eV, is well under HSE06's with spin–orbit coupling, 0.98, but HSE06 can overstate the gaps of such compounds, so either may be the nearer.", "The remaining notes are on the crystal's structure and ground state.", "Another structure of this formula, one built by analogy with a form of CoAsSe, in space group Pbca, lies 33 meV per atom below the crystal.", "Without spin–orbit coupling, a narrow gap in r²SCAN of a compound of Sb, Te, Hg or Tl can be too wide as well as too narrow."]}, "run_times": {"this_property": ["r²SCAN single point with band energies, 2 runs (12 atoms, 108 k-points): 10 s (bands at 2 k-points) and 33 s (bands at 22 k-points) on 4 vCPUs (Intel Xeon).", "r²SCAN single point with band energies, 5 runs (12 atoms, 108 k-points): from 27 s (bands at 127 k-points) to 65 s (bands at 320 k-points) on 16 vCPUs (Intel Xeon), summing to 3.9 min.", "BoltzTraP2, band interpolation and Boltzmann transport (12 atoms, 8 bands, 622 irreducible k-points): 14 s on 4 vCPUs (AMD EPYC).", "Together these used 66 vCPU-minutes."]}}